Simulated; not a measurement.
{"formula": "Pb3MnCl8", "space_group": "C222", "property": "electric field gradients and quadrupole couplings", "method": {"name": "r²SCAN+U+rVV10 (U = 1.7 eV on Mn)", "program": "dft", "known_error": "In our tests on 74 crystals, none a known magnet or with a U, 83 quadrupole couplings lay typically 10% from the measured ones, but small ones can be far off, and in four salts with nearly degenerate d orbitals Fe's Mössbauer splittings were mostly 1.6 to 3 times too large."}, "notes": ["The gradients are for atoms at rest. Vzz is the tensor's principal value of largest size. A coupling is the size of eQVzz/h, for the isotope's tabulated quadrupole moment Q (Stone, IAEA, INDC(NDS)-0833, 2021). A site's number counts its element's sites in the structure's order.", "Spin–orbit coupling is left out, which can move the gradients at and beside Pb. In our tests it moved some heavy elements' by next to nothing, and Bi's in Bi₂Se₃ by over half.", "We haven't compared a gradient at Pb1 and Pb2 with measurement, so the known error doesn't cover it.", "The gradients are those of the magnetic state, whose order, uneven filling of the orbitals or slight distortion can give a site a gradient or an asymmetry that the structure's symmetry forbids. Where it makes a site's atoms differ, the largest is given. An NQR line leaves out the hyperfine field of that order, which would split it.", "The remaining notes are on the crystal's structure and ground state.", "In our tests on five chlorides and bromides, the gap in r²SCAN with a U was up to 1.5 eV too narrow.", "With spin–orbit coupling a gap in r²SCAN+U+rVV10 is usually too narrow, so it needn't be nearer the real one than the gap without.", "r²SCAN+U+rVV10 can choose the wrong magnetic order, or give one to a crystal that really has none."], "caution": "Some of these results are doubtful; see the notes after them.", "structure": {"cell": {"a": 7.932, "b": 11.784, "c": 8.166}, "sites": [["Pb", "2a", 0, 0, 0], ["Pb", "4k", 0.25, 0.25, 0.7436], ["Mn", "2d", 0, 0, 0.5], ["Cl", "4g", 0, 0.2454, 0], ["Cl", "4h", 0, 0.2156, 0.5], ["Cl", "8l", 0.2295, 0.0048, 0.7227]], "relaxed_in": "r²SCAN+U+rVV10 (U = 1.7 eV on Mn)", "starting_structure": "a calculated one from the Alexandria database"}, "values": {"sites": {"Pb1": {"Vzz_1e21_V_per_m2": 8.64, "asymmetry": 0.5}, "Pb2": {"Vzz_1e21_V_per_m2": 7.3, "asymmetry": 0.82}, "Mn": {"Vzz_1e21_V_per_m2": -0.53, "asymmetry": 0.43, "isotope": "55Mn", "quadrupole_coupling_size_MHz": 4.27, "highest_NQR_line_MHz": 1.24}, "Cl1": {"Vzz_1e21_V_per_m2": -8.3, "asymmetry": 0.74, "Vzz_axis": "at 90° to its shortest bond (to Pb)", "isotope": "35Cl", "quadrupole_coupling_size_MHz": 16.4, "highest_NQR_line_MHz": 8.91}, "Cl2": {"Vzz_1e21_V_per_m2": -8.59, "asymmetry": 0.65, "Vzz_axis": "at 90° to its shortest bond (to Mn)", "isotope": "35Cl", "quadrupole_coupling_size_MHz": 17.0, "highest_NQR_line_MHz": 9.06}, "Cl3": {"Vzz_1e21_V_per_m2": 2.45, "asymmetry": 0.62, "Vzz_axis": "at 36° to its shortest bond (to Mn)", "isotope": "35Cl", "quadrupole_coupling_size_MHz": 4.85, "highest_NQR_line_MHz": 2.57}}}, "ground_state": {"method": "r²SCAN+U+rVV10", "program": "dft", "energy_above_hull_meV_per_atom": 94, "magnetic_order": "ferromagnetic", "kind_of_order_is_decided_in_this_method": false}, "notes_on_the_results": {"notes": ["By Löwdin's projections, Cl1's p orbital along the axis of Vzz holds 1.94 electrons, and the two across it 1.77 each on average; Cl2's p orbital along the axis of Vzz holds 1.95 electrons, and the two across it 1.79 each on average; Cl3's p orbital along the axis of Vzz holds 1.82 electrons, and the two across it 1.85 each on average. These counts move charge from anions to cations, so they compare only between sites with like neighbours, and to about 0.03 electron. In our tests an imbalance of under 0.2 electron followed the gradient poorly.", "Where the asymmetry is near 1, Vzz's sign and axis say little.", "The remaining notes are on the crystal's structure and ground state.", "The magnetic order is undecided, since the lowest states are too close to rank with confidence. The spins lie 7.1 Å or more apart and hardly couple, so they would be paramagnetic at all but the lowest temperatures."]}, "run_times": {"this_property": ["r²SCAN+U+rVV10 single point with electric field gradients (12 atoms, 128 k-points, spin-polarised): 48 s on 16 vCPUs (Intel Xeon).", "r²SCAN+U+rVV10 single point (12 atoms, 128 k-points, spin-polarised): 19 s on 16 vCPUs (AMD EPYC).", "Together these used 18 vCPU-minutes."]}}